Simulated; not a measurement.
{"formula": "SrCuP2O7", "space_group": "P2_1/c", "property": "pair of antisites", "of": {"defect": "Cu and Sr on each other's sites", "charge": 0}, "method": {"name": "r²SCAN supercell, relaxed in a fixed cell", "program": "dft", "known_error": "It wasn't checked against measurement; in our tests larger cells changed it by up to 0.52 eV, and may change it by more where the two atoms aren't neighbours or leave their sites."}, "notes": ["Two nearby atoms of unlike elements, from among Cu and Sr, were exchanged in an antiferromagnetic supercell of 88 atoms that repeats every 9.8 Å, and all atoms were relaxed in the fixed cell.", "Only the neutral defect was calculated, though in a crystal with a gap a charged one may cost less.", "The remaining notes are on the crystal's structure and ground state.", "r²SCAN can choose the wrong magnetic order, or give one to a crystal that really has none."], "caution": "The crystal's structure or ground state is in some doubt; see the notes after the results.", "values": {"energy_to_exchange_two_nearby_atoms_eV": 2.79}, "structure": {"cell": {"a": 5.417, "b": 8.116, "c": 13.504, "beta": 112.93}, "sites": [["Sr", "4e", 0.006, 0.1534, 0.218], ["Cu", "4e", 0.3241, 0.6451, 0.6137], ["P", "4e", 0.331, 0.1928, 0.0115], ["P", "4e", 0.404, 0.0377, 0.6597], ["O", "4e", 0.119, 0.1736, 0.9], ["O", "4e", 0.1757, 0.0606, 0.6957], ["O", "4e", 0.2747, 0.0939, 0.0978], ["O", "4e", 0.3165, 0.1166, 0.5424], ["O", "4e", 0.3381, 0.6253, 0.7663], ["O", "4e", 0.3793, 0.6628, 0.4778], ["O", "4e", 0.4784, 0.6401, 0.1504]], "relaxed_in": "r²SCAN", "starting_structure": "a measured one from the Crystallography Open Database"}, "ground_state": {"method": "r²SCAN", "program": "dft", "energy_above_hull_meV_per_atom": 0, "magnetic_order": "antiferromagnetic"}, "notes_on_the_results": {"notes": ["The cheapest pair is Cu–Sr (3.82 Å), whose exchange takes 2.79 eV.", "The mean distance to the atoms that were nearest to each site goes from 1.97 to 2.45 Å with Sr on Cu's site (4 O) and from 2.62 to 2.41 Å with Cu on Sr's site (7 O, which end at 1.92 to 3.31 Å). Those atoms are each site's nearest before the swap, and needn't be so afterwards. The distances that shorten by 0.4 Å or more, to under 3.6 Å, are 1 Cu–O from 2.67 to 1.92 Å, 2 Cu–O from 2.53 to 2.06 Å, 1 Cu–O from 2.66 to 2.05 Å, 2 O–Sr from 3.72 to 2.78 Å, 1 Cu–O from 2.69 to 2.24 Å, 1 Cu–Cu from 3.77 to 3.19 Å and 11 more, which may include new bonds. In all, 1 Cu and 4 O move by 0.6 to 0.9 Å.", "The exchanged atoms' moments: Cu +0.7 μB, against +0.7 on its own site. Each is counted in a sphere whose size follows the atom's shortest bond, so part of a change can come from that. The crystal's gap in r²SCAN is 1.73 eV, and the swap leaves 1.0 empty states in it, about 1.0 eV above the valence band. Further empty levels lie down to about 0.1 eV under the conduction band.", "A learned potential (PET-OMat) gave DFT its first guesses, and found no other low minimum by pushing the atoms around this pair, leaving aside any in which it goes back. Also relaxed: Cu–Sr (3.57 Å), 0.31 eV higher; Cu–Sr (3.77 Å) from a pushed guess, 0.32 eV higher; Cu–Sr (3.77 Å) from its first guess, 0.57 eV higher.", "The remaining notes are on the crystal's structure and ground state.", "Without a U, the gap in r²SCAN of a compound with moments on an open d shell can be several times too narrow."]}, "run_times": {"this_property": ["The learned potential PET-OMat, relaxations of a supercell with an antisite pair (88 atoms, 3 defect positions): 3.8 min on 16 vCPUs (AMD EPYC).", "r²SCAN relaxation in a fixed cell, 6 runs (88 atoms, 8 k-points, spin-polarised): from 51 s (7 steps) to 96 s (8 steps) on 16 vCPUs (AMD EPYC), summing to 7.7 min.", "r²SCAN single point, 7 runs (spin-polarised): from 16 s (44 atoms, 16 k-points) to 87 s (88 atoms, 18 k-points) on 16 vCPUs (AMD EPYC), summing to 5.0 min.", "Together these used 4.4 vCPU-hours.", "Its runs, timed or not, include those on the perfect crystal."]}}